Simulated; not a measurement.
{"formula": "Ba2CuNpS5", "space_group": "Cmc2_1", "property": "Bader charges", "method": {"name": "r²SCAN+rVV10, with Bader's analysis of the density", "program": "our DFT code", "known_error": "In our tests on over 100 crystals, our DFT code's and VASP's mean charges of an element differed by 0.01 e in the median, and by about 0.3 e at most, in perchlorates, where our DFT code's match a calculation with all the electrons."}, "notes": ["Sites are numbered by element in the order of the structure's list, and are given only where an element's atoms differ by 0.05 e or more.", "A Bader charge is not an oxidation state: in a salt it's usually smaller, and in an alloy it also counts how the atoms share the space.", "Our own script averages the atoms' charges, and gives any maximum of the density on a bond between two like atoms of a non-metal or metalloid to those atoms.", "The values leave out spin–orbit coupling.", "The remaining notes are on the crystal's structure and ground state.", "A partly filled 5f shell has several states in r²SCAN, and a calculation can end in one that is up to 0.1 eV per atom above the lowest, with another gap and another ranking of the magnetic orders.", "The ground state's moments on neptunium are the spins alone, without the orbital moments that spin–orbit coupling brings. The real moments on neptunium, and their order, may be quite different, or they may vanish.", "r²SCAN puts the filled 5f levels of neptunium too high and the empty ones too low, so the real gap may be much wider than r²SCAN's.", "r²SCAN+rVV10 can choose the wrong magnetic order, or give one to a crystal that really has none."], "caution": "The crystal's structure or ground state is in some doubt; see the notes after the results.", "structure": {"cell": {"a": 4.088, "b": 17.427, "c": 12.789}, "sites": [["Ba", "4a", 0, 0.1164, 0], ["Ba", "4a", 0, 0.1202, 0.364], ["Cu", "4a", 0, 0.4365, 0.2702], ["Np", "4a", 0, 0.1936, 0.6751], ["S", "4a", 0, 0.0469, 0.6832], ["S", "4a", 0, 0.3022, 0.0365], ["S", "4a", 0, 0.3065, 0.3164], ["S", "4a", 0, 0.341, 0.681], ["S", "4a", 0, 0.5001, 0.4235]], "relaxed_in": "r²SCAN+rVV10", "starting_structure": "a calculated one from the Alexandria database"}, "values": {"mean_charges_e": {"Ba": 1.47, "Cu": 0.54, "Np": 1.99, "S": -1.1}, "charges_of_unlike_sites_e": {"S1": -0.88, "S2": -1.16, "S3": -1.11, "S4": -1.15, "S5": -1.18}, "mean_basin_volumes_Å3": {"Ba": 25.8, "Cu": 13.4, "Np": 18.6, "S": 28.8}}, "ground_state": {"method": "r²SCAN+rVV10", "program": "our DFT code", "energy_above_hull_meV_per_atom": 56, "magnetic_order": "antiferromagnetic"}, "notes_on_the_results": {"notes": ["The remaining notes are on the crystal's structure and ground state.", "The ground state's band edges weren't searched for again with spin–orbit coupling, so its gap with that may be too wide."]}, "run_times": {"this_property": ["Our DFT code, r²SCAN+rVV10 single point with Bader charges (36 atoms, 60 k-points, spin-polarised): 4.8 min on 16 vCPUs (Intel Xeon)."]}}